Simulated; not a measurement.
{"formula": "K2CdNpO6", "space_group": "Fm-3m", "property": "magnetic ordering temperature, exchange couplings and magnons", "method": {"name": "r²SCAN linear response, with a classical Monte Carlo", "program": "The DFT code and UppASD 6.0.2", "known_error": "Our tests had too few crystals with such spins to give its error, but a weak ferromagnet's temperature can be over ten times too high."}, "notes": ["These values belong to the calculated collinear order, which may well not be the real one, and another order would have others.", "The spins are turned slightly, with all the electrons free to relax, and the energy is mapped on E = −Σ J e·e over pairs of unit vectors, so a positive J favours parallel spins.", "The response is on a k-mesh of 729 points, with 112 empty bands and a smearing of 0.1 eV.", "The Curie–Weiss temperature is much rougher than an ordering temperature, and can have the wrong sign where couplings compete.", "The remaining notes are on the crystal's structure and ground state.", "Without a U, r²SCAN can turn an insulating oxide or halide with moments into a metal.", "r²SCAN can give a metal moments that are too large, or that the real one lacks, and can choose the wrong order."], "caution": "Some of these results are doubtful; see the notes after them.", "structure": {"cell": {"a": 8.449}, "sites": [["K", "8c", 0.25, 0.25, 0.25], ["Cd", "4a", 0, 0, 0], ["Np", "4b", 0.5, 0.5, 0.5], ["O", "24e", 0.2654, 0, 0]], "relaxed_in": "r²SCAN", "starting_structure": "a calculated one from the Alexandria database"}, "values": {"curie_temperature_K": null}, "ground_state": {"method": "r²SCAN", "program": "dft", "energy_above_hull_meV_per_atom": 101, "magnetic_order": "ferromagnetic"}, "notes_on_the_results": {"notes": ["None of the figures below is given as a value, since its spins lie on molecules or small clusters, whose atoms turn together, and the model takes each atom for a spin of its own.", "Because of the f moments of Np, none of the figures below is given as a value.", "An oxide or a halide without a gap is often a false metal, whose couplings can be far from the real crystal's.", "In this calculation it is a metal. Its spins are Np 0.08 and O 0.12 μB, with what they induce around them. Spin–orbit coupling is left out, and the functional describes the f moments of Np badly, so what follows may be far from the truth.", "The chief couplings in meV, each with the first atom's number of such neighbours: Np–O −0.20 (6 at 1.98 Å), +0.18 (24 at 4.78 Å); O–O +3.04 (4 at 2.80 Å), +0.86 (4 at 3.17 Å), +1.23 (1 at 3.96 Å), +0.51 (4 at 4.23 Å), +1.04 (1 at 4.49 Å). They are chosen by strength, number and nearness, and the strongest left out is Np–O +0.19 (6 at 6.47 Å).", "All of one atom's couplings add up to: Np +4.78, O +21.6 meV. The model fades them out between 7 and 14 Å, and each sum is of the faded ones, though the chief couplings are given whole.", "In the model this order is stable against every small turn, so no spiral, canting or other order lies lower.", "In a classical Monte Carlo (UppASD) it orders at 61 K, against 81 K in mean field. Moments this small change their size as they turn, which the model leaves out, so the temperatures may be wrong by a factor of two or more. The Curie–Weiss temperature is +78 K.", "Magnons, by UppASD's linear spin-wave theory without anisotropy: their band is 460 meV wide, and the stiffness D of ħω = Dq² is 478 meV Å². That is an exchange stiffness A of 1.0 pJ/m. The higher magnons would be broadened by the electrons' spin flips. The model holds these small moments at a fixed size, so its magnons may be far off.", "The remaining notes are on the crystal's structure and ground state.", "Spin–orbit coupling takes the ground state's density of states at the Fermi level from 0.45 to 0.54 per eV per atom."]}, "run_times": {"this_property": ["r²SCAN single point (10 atoms, 5×5×5 k-mesh, spin-polarised, light settings): 12 s on 4 vCPUs (Intel Xeon).", "r²SCAN single point with exchange couplings (10 atoms, 9×9×9 k-mesh, spin-polarised): 21 min on 16 vCPUs (Intel Xeon).", "UppASD, classical Heisenberg Monte Carlo temperature scan with the model's ground state and spin waves (7 spins and 1,875 couplings per cell, supercells of some thousands of spins): 35 s on 16 vCPUs (AMD EPYC).", "Together these used 5.6 vCPU-hours."]}}